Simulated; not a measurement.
{"formula": "CsLaP4O12", "space_group": "P2_1", "property": "an insulator's quasiparticle gap, as photoemission measures it", "method": {"name": "G₀W₀, starting from the crystal as relaxed in r²SCAN", "program": "dft", "settings": {"start": "HSE06"}, "as_run": ["G₀W₀ from HSE06, by the DFT code, on the structure that r²SCAN relaxed in the DFT code, with the screening's full dependence on frequency and without spin–orbit coupling or phonons."], "by_quantity": ["band gap, least direct gap: G₀W₀ from HSE06"], "in_general": "One step of many-body perturbation theory corrects a starting functional's band edges for screened exchange and correlation. Excitons, phonons and spin–orbit coupling, which usually lower absorption edges, are left out. Started from r²SCAN it averaged 0.1 eV above 24 simple solids' measured gaps, and started from HSE06 0.3, scattering by 0.2. From r²SCAN, shallow filled d levels left gaps too narrow, by 1.4 eV in CuCl and 0.5 in ZnO, probably partly because our basis is incomplete. The DFT code calculates the quasiparticle levels. Our own scripts extrapolate them in plane waves and k-points, interpolate the corrections onto the crystal's denser bands, and for heavy atoms may estimate spin–orbit coupling from its effect in r²SCAN."}, "notes": ["G₀W₀ from HSE06, by the DFT code, on the structure that r²SCAN relaxed in the DFT code, with the screening's full dependence on frequency and without spin–orbit coupling or phonons."], "structure": {"cell": {"a": 7.262, "b": 9.34, "c": 8.883, "beta": 99.41}, "sites": [["Cs", "2a", 0.173, 0.0025, 0.1777], ["La", "2a", 0.2968, 0.837, 0.6973], ["P", "2a", 0.1479, 0.4621, 0.5441], ["P", "2a", 0.1956, 0.41, 0.2278], ["P", "2a", 0.4158, 0.6111, 0.072], ["P", "2a", 0.4392, 0.2299, 0.6267], ["O", "2a", 0.0038, 0.8674, 0.8161], ["O", "2a", 0.0355, 0.8883, 0.4897], ["O", "2a", 0.1591, 0.5979, 0.6316], ["O", "2a", 0.2281, 0.4917, 0.3893], ["O", "2a", 0.2291, 0.5382, 0.1157], ["O", "2a", 0.2926, 0.3546, 0.6406], ["O", "2a", 0.3445, 0.2999, 0.2312], ["O", "2a", 0.3458, 0.0893, 0.5931], ["O", "2a", 0.3557, 0.6826, 0.924], ["O", "2a", 0.424, 0.783, 0.4676], ["O", "2a", 0.427, 0.0068, 0.9102], ["O", "2a", 0.4559, 0.7346, 0.1984]], "relaxed_in": "r²SCAN", "starting_structure": "a measured one from the Crystallography Open Database"}, "values": {"band_gap_by_G₀W₀_from_HSE06_in_eV": 9.18, "least_direct_gap_by_G₀W₀_from_HSE06_in_eV": 9.2, "excess_of_the_least_direct_gap_over_the_band_gap_by_G₀W₀_from_HSE06_in_eV": 0.02}, "notes_on_the_results": {"notes": ["Band gap by G₀W₀: 9.18 eV, indirect, from the zone-boundary point k = (0.5, 0, −0.5) to Γ. The least direct gap is 9.20 eV, at Γ. Other k-points, in another valley or along a flat band, lie so near an edge in energy that whether the gap is direct is too close to tell. Taken at face value, the valence band is 0.01 eV lower at the zone-boundary point k = (0.5, 0, 0) than at the zone-boundary point k = (0.5, 0, −0.5). In r²SCAN the valence-band top is at a point near k = (0.16, 0.22, 0.4), where G₀W₀'s band is too near its own top to tell which is higher. In r²SCAN the conduction-band bottom lies elsewhere, at a point near k = (0.16, 0.22, 0.4). G₀W₀ puts the band there 0.82 eV above its own bottom. Here k is in the reciprocal axes of the conventional cell.", "In HSE06, G₀W₀'s two edge states lie 7.18 eV apart. With bare exact exchange in place of HSE06's exchange and correlation they would lie 15.2 eV apart, so screening takes back 6.1 eV. The quasiparticles' weights Z are 0.82 at the top and 0.90 at the bottom.", "Convergence: 12 k-points, with the screening and the empty bands cut off at 100 eV, give an unconverged 8.49 eV. Extrapolating the mesh, from 4 and 12 points, changes that by −0.01 eV. Extrapolating the basis, by runs with harder PAW files and cutoffs of up to 260 eV on a coarser mesh, from r²SCAN, and by a remainder that is fitted to higher cutoffs in small cells, changes it by +0.70 eV. The numerical error is about ±0.22 eV, mostly from carrying the basis's effect from the coarser mesh to the edge states.", "Spin–orbit coupling narrows r²SCAN's gap by 0.09 eV."], "on_the_method": {"caveats": ["The numerical error is about ±0.22 eV, mostly from carrying the basis's effect from the coarser mesh to the edge states."], "uncertainty_of_the_calculation": {"band gap": "0.22 eV"}}}, "run_times": {"this_calculation": ["G₀W₀@HSE06 quasiparticle energies with their ground state (36 atoms, 4 k-points, 1,462 bands, 100 eV screening cutoff): 54 s on 16 vCPUs (AMD EPYC).", "G₀W₀@HSE06 quasiparticle energies with their ground state (36 atoms, 12 k-points, 1,462 bands, 100 eV screening cutoff): 2.6 min on 60 vCPUs (AMD EPYC).", "G₀W₀@r²SCAN quasiparticle energies with their ground state, 2 runs (36 atoms, 2 k-points): 52 s (1,462 bands, 100 eV screening cutoff) and 2.7 min (1,564 bands, 105 eV screening cutoff) on 4 vCPUs (AMD EPYC).", "G₀W₀@r²SCAN quasiparticle energies with their ground state (36 atoms, 2 k-points, 2,973 bands, 165 eV screening cutoff): 1.7 min on 16 vCPUs (AMD EPYC).", "G₀W₀@r²SCAN quasiparticle energies with their ground state (36 atoms, 2 k-points, 5,771 bands, 260 eV screening cutoff): 5.6 min on 60 vCPUs (AMD EPYC).", "r²SCAN single point with band energies (36 atoms, 16 k-points, bands at 4 k-points): 21 s on 16 vCPUs (Intel Xeon).", "r²SCAN single point with band energies (36 atoms, 16 k-points, bands at 1 k-point): 17 s on 4 vCPUs (AMD EPYC).", "r²SCAN+SOC single point with band energies (36 atoms, 16 k-points, with a search for the band edges over many further k-points): 68 s on 16 vCPUs (Intel Xeon).", "Together these used 9.5 vCPU-hours."]}}